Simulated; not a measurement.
{"formula": "EuZrSe3", "space_group": "Pnma", "property": "dilute substitutional solute", "of": {"solute": "Te"}, "method": {"name": "r²SCAN supercell, relaxed in a fixed cell and corrected for its strain", "program": "dft", "known_error": "In pure non-magnetic metals, plain r²SCAN missed 22 measured heats of solution by 0.13 eV on average and up to 0.5, 32 changes of volume by 0.6 Å³ and up to 3.8, with transition metals' the worst, and 18 bindings with a vacancy by 0.07 eV and up to 0.2, and all three heats at saturation were 0.3 to 0.7 eV too high; no compound was checked; no magnet was checked in this functional."}, "notes": ["One atom of Te took the place of one of Se or Zr or Eu in an antiferromagnetic supercell of 60 atoms that repeats every 9.8 Å, and the atoms were relaxed in the fixed cell. Each of five unlike sites was calculated.", "An element's sites are numbered in the order in which the structure lists them.", "The remaining notes are on the crystal's structure and ground state.", "r²SCAN can make the volume of a compound of divalent Eu 5% too small.", "r²SCAN can choose the wrong magnetic order in a metal."], "caution": "The crystal's structure or ground state is in some doubt; see the notes after the results.", "values": {"replaces": "Se", "site": ["Se", "4c", 0.2057, 0.25, 0.7807], "heat_of_solution_from_its_element_eV": -0.39, "chemical_potential_of_the_replaced_atom_for_that_heat_from_its_element_eV": -1.34, "heat_of_solution_at_saturation_eV": 0.22, "change_of_volume_Å3_per_solute_atom": 7.2}, "structure": {"cell": {"a": 8.949, "b": 3.961, "c": 14.302}, "sites": [["Eu", "4c", 0.0581, 0.25, 0.179], ["Zr", "4c", 0.3264, 0.25, 0.946], ["Se", "4c", 0.2057, 0.25, 0.7807], ["Se", "4c", 0.3427, 0.25, 0.5188], ["Se", "4c", 0.4861, 0.25, 0.1092]], "relaxed_in": "r²SCAN", "starting_structure": "a measured one from the Crystallography Open Database"}, "ground_state": {"method": "r²SCAN", "program": "dft", "energy_above_hull_meV_per_atom": 8, "magnetic_order": "antiferromagnetic", "kind_of_order_is_decided_in_this_method": false}, "notes_on_the_results": {"notes": ["Its heat of solution on Se1 is −0.39 eV, counted from trigonal Te (space group P3_121), so dissolving it gives off heat. That is for the growth of the host that favours the solute most, with a chemical potential, counted from the element at 0 K, of −1.34 eV for Se, in equilibrium with solid EuSe from the Materials Project, solid ZrSe₂ from the Materials Project and solid EuZr₄Se₈ (structure by analogy). The heat would be −0.32 eV on Se2, −0.17 eV on Se3, 1.97 eV on Zr and 2.18 eV on Eu, in the growth that favours each. So those differences needn't be site preferences. The Te prefers the site of Se1 to that of Eu by 3.05 eV where the host is grown poorest in Se, and the site of Se1 to that of Zr by 1.88 eV where it is poorest in Zr or Eu. At saturation the heat on Se1 is 0.22 eV, with chemical potentials, counted from the elements at 0 K, of −0.13 eV for Te and −0.86 eV for Se, in equilibrium with solid EuSe from the Materials Project and solid EuTe from the Materials Project. The higher the heat at saturation, the less dissolves.", "With the Te on Se1, relaxing moves the nearest atom, Zr, by 0.13 Å outwards. The Te ends 0.08 Å off the site, and as nearest neighbours has 1 Zr at 2.81 Å and 4 Eu at 3.25 to 3.31 Å. By the cell's stress and the host's bulk modulus, each atom of Te would swell the crystal by 7.2 Å³, or 28% of a mean atom's volume. The Te has next to no moment.", "On Se2 the Te would change the volume by +8.3 Å³, has next to no moment, and has 2 Zr at 2.88 Å, 3 Eu at 3.22 to 3.43 Å and 1 Se at 3.45 Å. On Se3 it would change the volume by +7.5 Å³, has next to no moment, and has 3 Zr at 2.89 Å and 1 Eu at 3.17 Å. On Zr it would change the volume by +6.8 Å³, has next to no moment, and has 6 Se at 2.61 to 2.86 Å. On Eu it would change the volume by +13.8 Å³, ends 1.02 Å off the site, has a moment of 0.26 μB, and has 1 Se at 2.57 Å.", "No site between the atoms was calculated. Each cell was relaxed again after the Te had been pushed 0.3 Å off its place, so that no symmetry could hold it. That gained no more than 0.02 eV. A lower form may still have been missed. Zero-point motion and the entropy of vibrations are left out.", "The remaining notes are on the crystal's structure and ground state.", "The magnetic order is undecided, since the lowest states are too close to rank with confidence.", "r²SCAN puts europium's filled 4f states too high, which often closes a gap. In that functional the crystal's electrons nearly fill whole bands, so the real one may well be a semiconductor."]}, "run_times": {"this_property": ["Choice of a supercell: 2 s on 16 vCPUs (AMD EPYC).", "r²SCAN single point, 3 runs (20 atoms, 336 k-points, spin-polarised): 5.2 to 7.4 min each on 16 vCPUs (Intel Xeon), summing to 18 min.", "r²SCAN single point, 5 runs (60 atoms, 112 k-points, spin-polarised): 14 to 21 min each on 32 vCPUs (Intel Xeon), summing to 83 min.", "r²SCAN relaxation in a fixed cell, 15 runs (60 atoms, 12 k-points, spin-polarised): from 3.5 min (6 steps) to 23 min (20 steps) on 16 vCPUs (Intel Xeon), summing to 1.8 h.", "Together these used 77 vCPU-hours.", "Its runs, timed or not, include those on the perfect crystal, but not any shared ones behind its elements' energies and its competing phases."]}}